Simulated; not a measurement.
{"formula": "Fe2MnSi", "space_group": "Fm-3m", "property": "relaxed structure and ground state", "method": {"name": "vdW-DF-cx", "program": "VASP 6.6.1", "in_general": "The crystal is relaxed with density functional theory in VASP, a plane-wave PAW code, using vdW-DF-cx, a nonlocal van der Waals functional, with spin. DFT starts from a learned potential's guess (PET-MAD or PET-OMat) where that lies near the starting structure, and from the starting structure too where the guess goes far. A few collinear magnetic orders are tried wherever a moment survives, and the relaxation keeps the starting symmetry unless such an order lowers it. All this is at 0 K, for perfectly ordered crystals, without zero-point energy, spin–orbit coupling or a Hubbard U. VASP gives the energies, forces and stresses, and our own optimiser moves the atoms and the cell, with the stress corrected for the finite cutoff.", "caveats": ["This functional's exchange is a GGA's, which makes a magnetic insulator's gap far too narrow, or closes it. In our test rev-vdW-DF2 gave NiCl₂ 1.0 eV, where HSE06 gave 4.2."]}, "notes": ["This functional's exchange is a GGA's, which makes a magnetic insulator's gap far too narrow, or closes it. In our test rev-vdW-DF2 gave NiCl₂ 1.0 eV, where HSE06 gave 4.2."], "caution": "Some of these results are doubtful; see the notes after them.", "structure": {"cell": {"a": 5.536}, "sites": [["Fe", "8c", 0.25, 0.25, 0.25], ["Mn", "4a", 0, 0, 0], ["Si", "4b", 0.5, 0.5, 0.5]], "relaxed_in": "vdW-DF-cx", "starting_structure": "a calculated one from the Materials Project", "before_relaxation": {"space_group": "Fm-3m", "cell": {"a": 5.547}, "sites": [["Fe", "8c", 0.25, 0.25, 0.25], ["Mn", "4a", 0, 0, 0], ["Si", "4b", 0.5, 0.5, 0.5]]}}, "values": {"volume_Å3_per_atom": 10.6, "density_g_per_cm3": 7.62, "formation_energy_eV_per_atom": -0.382, "band_gap_eV": 0.0, "magnetic_order": "antiferromagnetic", "net_spin_moment_μB_per_formula_unit": 0.0, "largest_atomic_spin_moment_μB": 2.44}, "notes_on_the_results": {"notes": ["Relaxed Fe₂MnSi: space group Fm-3m, 4 atoms in the primitive cell, 10.60 Å³ per atom, 7.62 g/cm³", "Neighbours: Fe has 4 Mn at 2.40 Å, 4 Si at 2.40 Å and 6 Fe at 2.77 Å. Mn has 8 Fe at 2.40 Å and 6 Si at 2.77 Å. Si has 8 Fe at 2.40 Å and 6 Mn at 2.77 Å. The shortest Mn–Mn distance is 3.91 Å and Si–Si 3.91 Å.", "Formation energy: −0.382 eV per atom, from ferromagnetic bcc Fe (space group Im-3m), antiferromagnetic fcc Mn (space group Fm-3m, not its usual form) and Si (space group Fd-3m).", "Magnetism: antiferromagnetic, with no net moment. Spins are opposed in 1/4 of the Fe–Mn pairs at 2.40 Å and in half of the Fe–Fe pairs at 2.77 Å. The moments within atomic spheres, whose radii are about 0.4 of each atom's shortest bond and so grow with it, are Fe ±0.51, Mn ±2.44 μB.", "This is the lowest state found from 14 collinear starts. On the structure relaxed from parallel spins, rougher runs with fewer k-points give the states these energies in meV per Fe or Mn atom, by the share of Mn–Mn pairs that are opposed: this order (half at 3.91 Å and all at 5.53 Å), −6.3; parallel, 0; half at 3.91 Å and 2/3 at 5.53 Å, +11.3; 2/3 at 3.91 Å and none at 5.53 Å, +25. With each relaxed and with the full k-points, this state lies 9.1 meV per Fe or Mn atom below parallel spins. The list leaves out the state without moments, which lies at +280.", "This order shifts atoms by up to 0.02 Å, which is averaged out in the structure above.", "Band gap (vdW-DF-cx): none, so it is a metal. The density of states at the Fermi level, averaged over about 0.1 eV, is 0.81 per eV per atom."]}, "run_times": {"this_calculation": ["VASP, vdW-DF-cx single point, 16 runs: from 20 s (4 atoms, 8×8×8 k-mesh, light settings) to 4.4 min (8 atoms, 1,372 k-points, spin-polarised) on 16 vCPUs, summing to 24 min.", "VASP, vdW-DF-cx single point, 2 runs (16 atoms, spin-polarised): 5.0 min (128 k-points, light settings) and 9.8 min (280 k-points) on 32 vCPUs.", "The learned potential PET-OMat, finite-difference Hessian to precondition DFT's relaxation, 6 runs: from 7 s (4 atoms) to 8 s (8 atoms) on 4 vCPUs (Intel Xeon), summing to 44 s.", "VASP, vdW-DF-cx relaxation, 5 runs (spin-polarised): from 87 s (4 atoms, 432 k-points, 3 steps) to 21 min (8 atoms, 192 k-points, 7 steps) on 16 vCPUs, summing to 33 min.", "VASP, vdW-DF-cx relaxation (16 atoms, 120 k-points, spin-polarised, 7 steps): 26 min on 32 vCPUs (AMD EPYC).", "VASP, vdW-DF-cx single point with band energies (8 atoms, 1,372 k-points, bands at 154 k-points, spin-polarised): 8.2 min on 16 vCPUs (Intel Xeon).", "Together these used 39 vCPU-hours."]}}